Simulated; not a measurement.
{"formula": "KBN2H6", "space_group": "P2_1", "property": "band gap", "method": {"name": "HSE06, without phonons or spin–orbit coupling, but for the values that name the coupling", "program": "dft", "known_error": "In our tests on crystals other than halides to which it gave 4 to 6 eV, HSE06 missed 14 measured band gaps by 0.4 eV on average, nearly always too narrow, and 28 edges of absorption by as much, either way."}, "notes": ["HSE06's band edges were sought on its k-mesh, at points where the ground state's bands lie at or near their edges, and where its own levels pointed to a narrower gap. So a place that symmetry doesn't fix is usually taken from those bands, and is only rough.", "Coordinates of k are in the reciprocal axes of the conventional cell."], "caution": "The crystal's structure or ground state is in some doubt; see the notes after the results.", "structure": {"cell": {"a": 5.607, "b": 6.34, "c": 5.451, "beta": 109.53}, "sites": [["K", "2a", 0.23, 0, 0.1297], ["B", "2a", 0.3913, 0.5028, 0.2089], ["N", "2a", 0.0598, 0.6345, 0.3695], ["N", "2a", 0.1866, 0.446, 0.3259], ["H", "2a", 0.1036, 0.0911, 0.6015], ["H", "2a", 0.1679, 0.7065, 0.5377], ["H", "2a", 0.26, 0.3681, 0.4984], ["H", "2a", 0.2959, 0.5616, -0.0193], ["H", "2a", 0.4743, 0.8484, 0.7847], ["H", "2a", 0.4688, 0.1484, 0.6714]], "relaxed_in": "r²SCAN+rVV10", "starting_structure": "a calculated one from the Materials Cloud three-dimensional crystals database, as copied in the data set Massive Atomic Diversity"}, "values": {"band_gap_eV": 5.99, "gap_type": "direct", "valence_top_at": "near k = (0.26, 0.01, −0.19)", "conduction_bottom_at": "near k = (0.26, 0.01, −0.19)", "least_direct_gap_eV": 5.99, "band_gap_with_spin_orbit_eV": 5.99}, "ground_state": {"method": "r²SCAN+rVV10", "program": "dft", "energy_above_hull_meV_per_atom": 211, "band_gap_eV": 4.99, "magnetic_order": "none"}, "notes_on_the_results": {"notes": ["The valence bands are as high at a point near k = (0.21, 0, −0.26), to within 0.01 eV.", "Spin–orbit coupling doesn't change the gap in r²SCAN on this structure, and so is taken not to change HSE06's.", "The remaining notes are on the crystal's structure and ground state.", "The crystal's relaxation moved far from the starting structure.", "The crystal's strongest bonds, judged by their lengths, formed layers before its relaxation, and now form a three-dimensional network."]}, "run_times": {"this_property": ["HSE06 single point with band energies (20 atoms, 36 k-points, bands at 8 k-points): 13 s on 16 vCPUs (AMD EPYC).", "r²SCAN single point (20 atoms, 48 k-points): 10 s on 4 vCPUs (AMD EPYC).", "r²SCAN single point (20 atoms, 192 k-points): 7 s on 16 vCPUs (AMD EPYC).", "r²SCAN single point with band energies (20 atoms, 48 k-points, bands at 121 k-points): 10 s on 16 vCPUs (AMD EPYC).", "r²SCAN single point with band energies, 2 runs (20 atoms, 48 k-points): 11 s (bands at 26 k-points) and 13 s (bands at 35 k-points) on 4 vCPUs (AMD EPYC).", "r²SCAN+SOC single point with band energies (20 atoms, 48 k-points, with a search for the band edges over many further k-points): 15 s on 16 vCPUs (AMD EPYC).", "Together these used 14 vCPU-minutes.", "Of these, the runs added for a study of the band edges with spin–orbit coupling (methods run: r²SCAN, r²SCAN+SOC) used 11 vCPU-minutes.", "A calculation may also rest on runs that weren't added for it."]}}